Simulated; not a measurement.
{"formula": "Y5Pt2Sb", "space_group": "I4/mcm", "property": "electric field gradients and quadrupole couplings", "method": {"name": "r²SCAN", "program": "dft", "known_error": "These runs use's own PAW data, which differ from the ground state's."}, "notes": ["The gradients are for atoms at rest. Vzz is the tensor's principal value of largest size. A coupling is the size of eQVzz/h, for the isotope's tabulated quadrupole moment Q (Stone, IAEA, INDC(NDS)-0833, 2021). A site's number counts its element's sites in the structure's order.", "Spin–orbit coupling is left out, which can move the gradients at and beside Pt and Sb. In our tests it moved some heavy elements' by next to nothing, and Bi's in Bi₂Se₃ by over half.", "We haven't compared a gradient at Pt with measurement, so the known error doesn't cover it."], "caution": "Some of these results are doubtful; see the notes after them.", "values": {"sites": {"Y1": {"Vzz_1e21_V_per_m2": 8.27, "asymmetry": 0.0}, "Y2": {"Vzz_1e21_V_per_m2": -2.78, "asymmetry": 0.85}, "Pt": {"Vzz_1e21_V_per_m2": 10.4, "asymmetry": 0.51, "Vzz_axis": "at right angles to c"}, "Sb": {"Vzz_1e21_V_per_m2": 0.41, "asymmetry": 0.0, "isotope": "121Sb", "quadrupole_coupling_size_MHz": 5.4, "highest_NQR_line_MHz": 1.62}}}, "structure": {"cell": {"a": 7.785, "c": 13.557}, "sites": [["Y", "4c", 0, 0, 0], ["Y", "16l", 0.1566, 0.6566, 0.1386], ["Pt", "8h", 0.3615, 0.8615, 0], ["Sb", "4a", 0, 0, 0.25]], "relaxed_in": "r²SCAN", "starting_structure": "a calculated one from the Materials Project"}, "ground_state": {"method": "r²SCAN", "program": "dft", "energy_above_hull_meV_per_atom": 11, "magnetic_order": "none"}, "notes_on_the_results": {"notes": ["By Löwdin's projections in the DFT code, Pt's d orbitals hold 8.98 electrons, and dxy + dx²−y² − (dxz + dyz)/2 − dz² is +0.01, with z along the axis of Vzz. These counts move charge from anions to cations, so they compare only between sites with like neighbours, and to about 0.03 electron. A positive imbalance makes Vzz more positive, but uneven p orbitals, which aren't counted, often outweigh it.", "The gradient at Pt is what is left of large parts that cancel.", "At Y1, Y2 and Sb, a coarser mesh of k-points may change the gradient by up to a quarter, or by 0.04 × 10²¹ V/m² where it is small.", "Where the asymmetry is near 1, Vzz's sign and axis say little."]}, "run_times": {"this_property": ["r²SCAN single point with electric field gradients (16 atoms, 8×8×8 k-mesh): 75 s on 4 vCPUs (Intel Xeon).", "r²SCAN single point with electric field gradients on a coarser k-mesh as a check (16 atoms, 245 k-points): 67 s on 4 vCPUs (Intel Xeon).", "r²SCAN single point (16 atoms, 245 k-points): 14 s on 16 vCPUs (AMD EPYC).", "Together these used 13 vCPU-minutes."]}}